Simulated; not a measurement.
{"formula": "Ta5GaGe2", "space_group": "I4/mcm", "property": "electric field gradients and quadrupole couplings", "method": {"name": "r²SCAN", "program": "dft", "known_error": "In our tests on 74 crystals, 83 quadrupole couplings of various elements lay typically 10% from the measured ones, and within 25% four times in five, though small ones can be far off."}, "notes": ["The gradients are for atoms at rest. Vzz is the tensor's principal value of largest size. A coupling is the size of eQVzz/h, for the isotope's tabulated quadrupole moment Q (Stone, IAEA, INDC(NDS)-0833, 2021). A site's number counts its element's sites in the structure's order.", "Spin–orbit coupling is left out, which can move the gradients at and beside Ta. In our tests it moved some heavy elements' by next to nothing, and Bi's in Bi₂Se₃ by over half."], "caution": "Some of these results are doubtful; see the notes after them.", "values": {"sites": {"Ta1": {"Vzz_1e21_V_per_m2": 5.52, "asymmetry": 0.0, "isotope": "181Ta", "quadrupole_coupling_size_MHz": 423, "highest_NQR_line_MHz": 90.7}, "Ta2": {"Vzz_1e21_V_per_m2": -8.29, "asymmetry": 0.85, "isotope": "181Ta", "quadrupole_coupling_size_MHz": 636, "highest_NQR_line_MHz": 126}, "Ga": {"Vzz_1e21_V_per_m2": 3.25, "asymmetry": 0.0, "Vzz_axis": "along c (towards a neighbouring Ta)", "isotope": "69Ga", "quadrupole_coupling_size_MHz": 13.4, "highest_NQR_line_MHz": 6.71}, "Ge": {"Vzz_1e21_V_per_m2": 8.32, "asymmetry": 0.5, "isotope": "73Ge", "quadrupole_coupling_size_MHz": 39.4, "highest_NQR_line_MHz": 6.44}}}, "structure": {"cell": {"a": 6.642, "c": 12.021}, "sites": [["Ta", "4c", 0, 0, 0], ["Ta", "16l", 0.1617, 0.6617, 0.1535], ["Ga", "4a", 0, 0, 0.25], ["Ge", "8h", 0.3647, 0.8647, 0]], "relaxed_in": "r²SCAN", "starting_structure": "a guess, made by putting other elements into another crystal's structure, and relaxing or resizing it with learned potentials"}, "ground_state": {"method": "r²SCAN", "program": "dft", "energy_above_hull_meV_per_atom": 0, "magnetic_order": "none"}, "notes_on_the_results": {"notes": ["By Löwdin's projections, Ga's p orbital along the axis of Vzz holds 0.90 electrons, and the two across it 0.92 each on average. These counts move charge from anions to cations, so they compare only between sites with like neighbours, and to about 0.03 electron. In our tests an imbalance of under 0.2 electron followed the gradient poorly.", "At Ta1, Ta2 and Ge, a coarser mesh of k-points may change the gradient by up to a quarter, or by 0.04 × 10²¹ V/m² where it is small.", "Where the asymmetry is near 1, Vzz's sign and axis say little.", "The remaining notes are on the crystal's structure and ground state.", "Spin–orbit coupling takes the ground state's density of states at the Fermi level from 0.17 to 0.11 per eV per atom."]}, "run_times": {"this_property": ["r²SCAN single point with electric field gradients (16 atoms, 800 k-points): 13 s on 16 vCPUs (AMD EPYC).", "r²SCAN single point with electric field gradients (16 atoms, 392 k-points): 29 s on 4 vCPUs (AMD EPYC).", "r²SCAN single point (16 atoms, 392 k-points): 48 s on 4 vCPUs (AMD EPYC).", "Together these used 8.6 vCPU-minutes."]}}